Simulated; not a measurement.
{"formula": "Mg6In5Sb", "space_group": "P2/m", "property": "plasma frequency and Fermi velocity", "method": {"name": "r²SCAN", "program": "The DFT code and BoltzTraP2 26.3.1", "known_error": "In our tests on 28 metals, its plasma frequencies missed the measured ones by 13% in the median and were mostly too high, most of all in the magnets Fe and FeSn, at 1.7 and 2.6 times the measured."}, "notes": ["BoltzTraP2 interpolated the bands from 12164 irreducible k-points. The sums over the Fermi surface are at 300 K, without spin–orbit coupling. The plasma frequency is Drude's, unscreened. All electrons are taken to have one mean free path λ, which isn't calculated. Correlations that make electrons heavier are left out."], "values": {"plasma_frequency_eV": 7.14, "rms_fermi_velocity_1e5_m_per_s": 11.0, "resistivity_times_mean_free_path_1e-16_ohm_m2": 11.1, "lowest_plasma_frequency_eV": 6.66, "highest_plasma_frequency_eV": 7.97, "resistivity_times_mean_free_path_along_best_axis_1e-16_ohm_m2": 9.38, "resistivity_times_mean_free_path_along_worst_axis_1e-16_ohm_m2": 12.6}, "structure": {"cell": {"a": 5.422, "b": 6.528, "c": 7.807, "beta": 93.47}, "sites": [["Mg", "2i", 0, 0.2493, 0], ["Mg", "4o", 0.3366, 0.2493, 0.6653], ["In", "1d", 0.5, 0, 0], ["In", "2m", 0.1649, 0, 0.3319], ["In", "2n", 0.1592, 0.5, 0.3368], ["Sb", "1e", 0.5, 0.5, 0]], "relaxed_in": "r²SCAN", "starting_structure": "a calculated one from the Alexandria database"}, "ground_state": {"method": "r²SCAN", "program": "dft", "energy_above_hull_meV_per_atom": 77, "magnetic_order": "none"}, "notes_on_the_results": {"notes": ["The plasma frequency is 7.97 eV at 7° from [10−1], 6.70 at 14° from [101] and 6.66 along b, with a root mean square of 7.14. On their own k-mesh, these sums have 0.37 states per eV and atom at the Fermi level.", "The resistivity times λ is 9.38 × 10⁻¹⁶ Ω m² at 9° from [10−1], 12.0 at 12° from [101] and 12.6 along b, with a harmonic mean of 11.1."]}, "run_times": {"this_property": ["r²SCAN single point with band energies, 17 runs (12 atoms, 180 k-points): from 13 s (bands at 220 k-points) to 2.0 min (bands at 2,028 k-points) on 16 vCPUs, summing to 15 min.", "BoltzTraP2, band interpolation and Boltzmann transport, 4 runs (12 atoms, 7 bands): from 8 s (87 irreducible k-points) to 23 s (1,524 irreducible k-points) on 4 vCPUs (AMD EPYC), summing to 50 s.", "BoltzTraP2, band interpolation and Boltzmann transport, 2 runs (12 atoms, 7 bands): 52 s (4,305 irreducible k-points) and 9.6 min (12,164 irreducible k-points) on 32 vCPUs.", "Together these used 9.5 vCPU-hours."]}}